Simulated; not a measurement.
{"formula": "SrCu2O2", "space_group": "I4_1/amd", "property": "point defect", "of": {"defect": "Co on Cu's site"}, "method": {"name": "r²SCAN supercell at one k-point, searched from several starting structures in PBEsol, corrected for its size, and set against HSE06's band edges", "program": "VASP 6.6.1, with our DFT code for the band edges and the permittivity, and pydefect 0.10.1 for the correction", "known_error": "Twenty-nine levels of Ti to Cu, nearly all in tetrahedral semiconductors, were 0.2 eV from measured ones on average, but both in gaps of over 3.5 eV were 0.8 too high; formation energies were 0.5 eV off for Schottky and Frenkel pairs, nearly all in halides, and a like calculation of neutral oxygen vacancies was 0.8 eV off."}, "notes": ["Charges from +4 to −4 were calculated, in a supercell of 50 atoms whose images lie 9.8 Å apart. There, at one mean-value k-point, away from Γ, VASP relaxed 39 defect structures with PBEsol, and then, with r²SCAN, the best at each charge that the defect held. A relaxation stops, often at its first step in the second functional, once it is predicted to gain under 4 meV more in the first or 8 meV in the second, and that gain is counted. One that runs out of steps may have up to 50 meV left. The size correction (after Kumagai and Oba) uses a static permittivity of 8.8 to 15.9 by axis.", "O₂ is taken as no richer than at 1000 K and 1 bar, and all else is at 0 K.", "The remaining notes are on the crystal's structure and ground state.", "r²SCAN binds monovalent Cu in oxides too weakly against divalent Cu and the metal, by about 0.1 eV for each Cu atom in our test against measurement. So it makes Cu₂O unstable against CuO and Cu, though the real one is stable.", "r²SCAN puts Cu's and Ag's filled d levels too high, so such a compound's gap is typically 0.8 to 1.5 eV too narrow, and can close."], "caution": "Some of these results are doubtful; see the notes after them.", "structure": {"origin_choice": 2, "cell": {"a": 5.459, "c": 9.795}, "sites": [["Sr", "4a", 0, 0.75, 0.125], ["Cu", "8d", 0, 0, 0.5], ["O", "8e", 0, 0.25, 0.1251]], "relaxed_in": "r²SCAN", "starting_structure": "a calculated one from the Materials Project"}, "values": {"host_band_gap_eV": 3.19, "stable_charges": null, "transition_levels": [{"charges": "+1/0", "above_valence_band_eV": null, "below_conduction_band_eV": null}, {"charges": "0/-1", "above_valence_band_eV": null, "below_conduction_band_eV": null}], "formation_energy_with_fermi_level_at_valence_band_top_eV": {"+1": 0.41, "0": null, "-1": 4.64, "-2": 8.37, "-3": 11.75}, "formation_energy_with_fermi_level_in_mid_gap_eV": null, "growth_for_these_energies": {"favours_the_defect": "most", "chemical_potentials_from_elements_at_0_K_eV": {"Co": -1.19, "Cu": 0.0}, "in_equilibrium_with": ["the phases into which the crystal would decompose, in its place", "elemental Cu", "solid CuCoO₂ from the Materials Project", "solid Sr₂CuO₃ from the Materials Project"]}, "unpaired_electrons": {"+1": 3, "0": 2, "-1": 1}}, "ground_state": {"method": "r²SCAN", "program": "our DFT code", "energy_above_hull_meV_per_atom": 29, "magnetic_order": "none"}, "notes_on_the_results": {"notes": ["Aligned by the mean electrostatic potential, HSE06's valence-band top lies 0.92 eV below r²SCAN's, and its conduction-band bottom 0.12 eV above r²SCAN's, whose gap is 2.15 eV with the supercell's settings. Unless it is said below, a deep level stays put while those edges move, so its depth changes by that edge's shift.", "At a charge of +1, with three unpaired electrons and 77% of the atoms' spin on one Co, it has 2 O at 1.80 Å, where Cu had 2 O at 1.83 Å. At a charge of 0, with two unpaired electrons and 87% of the atoms' spin on one Co, it has 2 O at 1.80 Å, where Cu had 2 O at 1.83 Å. At a charge of −1, with one unpaired electron and 88% of the atoms' spin on one Co, it has 2 O at 1.84 Å, where Cu had 2 O at 1.83 Å.", "These energies put the crystal 29 meV per atom above its competing phases of other formulas, which is within the functional's error, so it is taken as level with them, which narrows the chemical potentials' range or fixes them.", "The following capture's numbers are only for information, and aren't settled, since the energy of one of its two charges isn't. At a charge of +1 the defect can capture an electron from the conduction-band bottom, which frees 1.88 eV. Its luminescence isn't settled, since with the atoms held the charge of 0 came out below its relaxed state, so these numbers are only for information. The relaxation is −0.09 eV within the cell, and 0.12 eV with the correction for its size, which would put the emission's peak at 1.76 eV.", "At a charge of −4 at least one starting structure didn't settle, or rearranged the whole cell, and is left out. Where Co has a partly filled d or f shell, its levels are less sure, since r²SCAN misplaces such a shell.", "At a charge of 0 the search missed a lower structure, that of the next charge, so its energy and levels aren't settled. That charge may be the lowest in mid-gap, so the energy there isn't settled.", "These numbers aren't settled, and are only for information. The charges that came out stable are +1, 0 and −1. With the Fermi level at the valence-band top, the formation energy came out at 1.72 eV at a charge of 0. Counted from the valence-band top, the runs put the level (+1/0) at 1.31 eV and the level (0/−1) at 2.92 eV. In mid-gap the formation energy came out at 1.72 eV.", "With the Fermi level at the valence-band top, the formation energy is 1.42 eV at a charge of +2 and 15.45 eV at −4. By these runs those charges are never stable, and in a larger cell the defect may not keep them.", "Only the nearest neighbours are listed, so longer bonds may be left out. HSE06 often makes so wide a gap too narrow, by a few tenths of an eV or, in the widest, by over 2 eV, so levels may lie further from one edge or both than is given, and one just inside the true gap may be missed. The edges' error also passes into the formation energies of charged states, and of those with a shallow or localised carrier."]}, "run_times": {"this_property": ["Our DFT code, r²SCAN single point (10 atoms, 75 k-points): 5 s on 4 vCPUs (Intel Xeon Platinum 8488C).", "Our DFT code, HSE06 single point (10 atoms, 75 k-points): 12 s on 16 vCPUs (AMD EPYC).", "Our DFT code, r²SCAN single point with band energies (10 atoms, 147 k-points, bands at 4 k-points): 7 s on 4 vCPUs (AMD EPYC).", "Our DFT code, r²SCAN DFPT Γ-point phonons, permittivity and Born charges with their ground state (10 atoms, 5×5×5 k-mesh, further k-points of its own for the field's response): 24 s on 16 vCPUs (AMD EPYC).", "pydefect, finite-size charge corrections, 45 runs: 2 to 3 s each on 4 vCPUs, summing to 1.9 min.", "Its runs, timed or not, include those on the perfect crystal, and any on an element, but not those behind its hull of competing phases."]}}